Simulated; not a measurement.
{"formula": "DyMn6Sn6", "space_group": "P6/mmm", "property": "Mössbauer parameters", "of": {"nucleus": "119Sn"}, "method": {"name": "r²SCAN", "program": "our DFT code", "known_error": "In our tests its isomer shifts missed 27 measured ones by 0.12 mm/s on average, and its splittings were typically a quarter off, and too large for tin(II)."}, "notes": ["The parameters are for atoms at rest. Velocities are for the γ ray of 23.87 keV. The splitting has the sign of eQVzz, for the excited level's tabulated quadrupole moment Q of −132 mb (Stone, IAEA, INDC(NDS)-0833, 2021). A site's number counts its element's sites in the structure's order.", "The hyperfine field rests on the calculated magnetic order, leaves out its orbital and dipolar parts, and isn't given as a value. At Sb in Pd₂MnSb it was 15% too large (Phys. Rev. C 13, OSTI 7362589).", "The isomer shift is against CaSnO₃ or SnO₂, from the density at the nucleus by a straight line that is fitted to the measured shifts of 27 sites. How well it ranks similar crystals hasn't been tested. Any hyperfine field from the 4f moments of Dy is left out.", "Spin–orbit coupling is left out, which can move the gradients at and beside Sn. In our tests it moved some heavy elements' by next to nothing, and Bi's in Bi₂Se₃ by over half.", "The gradients are those of the magnetic state, whose order, uneven filling of the orbitals or slight distortion can give a site a gradient or an asymmetry that the structure's symmetry forbids.", "The remaining notes are on the crystal's structure and ground state.", "Dy is calculated as trivalent, with its 4f electrons held in the core, so their moment and levels are left out. Its PAW file is pslibrary's, regenerated with an added f projector that was set by agreement with VASP.", "The ground state's values with spin–orbit coupling are our DFT code's without it, plus the changes that VASP finds in r²SCAN, since our DFT code can't add it with our PAW files that hold 4f electrons in the core.", "r²SCAN can give a metal moments that are too large, or that the real one lacks, and can choose the wrong order.", "r²SCAN's large moments on Mn made several metals' volumes over 5% too large in our tests."], "caution": "The crystal's structure or ground state is in some doubt; see the notes after the results.", "structure": {"cell": {"a": 5.649, "c": 9.076}, "sites": [["Dy", "1a", 0, 0, 0], ["Mn", "6i", 0.5, 0, 0.247], ["Sn", "2c", "1/3", "2/3", 0], ["Sn", "2d", "1/3", "2/3", 0.5], ["Sn", "2e", 0, 0, 0.3385]], "relaxed_in": "r²SCAN", "starting_structure": "a calculated one from the Materials Project"}, "values": {"sites": {"Sn1": {"isomer_shift_mm_per_s": 1.73, "quadrupole_splitting_mm_per_s": 0.96, "Vzz_1e21_V_per_m2": -11.6, "asymmetry": 0.06, "Vzz_axis": "along c", "contact_hyperfine_field_T": null}, "Sn2": {"isomer_shift_mm_per_s": 2.04, "quadrupole_splitting_mm_per_s": 1.61, "Vzz_1e21_V_per_m2": -19.4, "asymmetry": 0.12, "Vzz_axis": "along c", "contact_hyperfine_field_T": null}, "Sn3": {"isomer_shift_mm_per_s": 1.94, "quadrupole_splitting_mm_per_s": 0.27, "Vzz_1e21_V_per_m2": -3.17, "asymmetry": 0.51, "Vzz_axis": "along its bonds to Dy and Sn", "contact_hyperfine_field_T": null}}, "mean_isomer_shift_mm_per_s": 1.9}, "ground_state": {"method": "r²SCAN", "program": "our DFT code", "energy_above_hull_meV_per_atom": 4, "magnetic_order_without_4f_moments": "antiferromagnetic", "kind_of_order_is_decided_in_this_method": false}, "notes_on_the_results": {"notes": ["At Sn1 the calculation gives a contact hyperfine field of size 2.3 T.", "At Sn2 the calculation gives a contact hyperfine field of size 11.7 T.", "At Sn3 the calculation gives a contact hyperfine field of size 14.7 T.", "By Löwdin's projections, Sn1's valence shell holds 1.43 s and 3.25 p electrons, of which the p orbital along the axis of Vzz holds 1.21 electrons, and the two across it 1.02 each on average; Sn2's valence shell holds 1.56 s and 2.93 p electrons, of which the p orbital along the axis of Vzz holds 1.19 electrons, and the two across it 0.87 each on average; Sn3's valence shell holds 1.51 s and 3.04 p electrons, of which the p orbital along the axis of Vzz holds 0.98 electrons, and the two across it 1.03 each on average. These counts move charge from anions to cations, so they compare only between sites with like neighbours, and to about 0.03 electron. In our tests such counts followed large changes of a gradient, but not always those of about 10%. In a few test crystals an s electron was worth about +3.6 mm/s of shift, and a p electron −0.4.", "The remaining notes are on the crystal's structure and ground state.", "The magnetic order is undecided, since the lowest states are too close to rank with confidence.", "In its magnetic order, a distortion strains the crystal by up to 0.5% and shifts atoms by up to 0.03 Å, which is averaged out in the structure that is given."]}, "run_times": {"this_property": ["Our DFT code, r²SCAN single point with electric field gradients, 2 runs (26 atoms, spin-polarised): 78 s (120 k-points) and 2.9 min (243 k-points) on 16 vCPUs (AMD EPYC).", "Our DFT code, r²SCAN single point (26 atoms, 300 k-points, spin-polarised): 3.5 min on 16 vCPUs (AMD EPYC).", "Together these used 2.0 vCPU-hours."]}}